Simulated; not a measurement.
{"formula": "Ta2MnRh", "space_group": "P4/mmm", "property": "Bader charges", "method": {"name": "r²SCAN, with Bader's analysis of the density", "program": "our DFT code", "known_error": "In our tests on over 100 crystals, our DFT code's and VASP's mean charges of an element differed by 0.01 e in the median, and by about 0.3 e at most, in perchlorates, where our DFT code's match a calculation with all the electrons."}, "notes": ["A Bader charge is not an oxidation state: in a salt it's usually smaller, and in an alloy it also counts how the atoms share the space.", "Our own script averages the atoms' charges, and gives any maximum of the density on a bond between two like atoms of a non-metal or metalloid to those atoms.", "Electrons between the atoms, as in an electride, count as an atom's unless the density has a maximum there.", "The values leave out spin–orbit coupling.", "The remaining notes are on the crystal's structure and ground state.", "r²SCAN can give a metal moments that are too large, or that the real one lacks, and can choose the wrong order."], "structure": {"cell": {"a": 2.878, "c": 7.613}, "sites": [["Ta", "2g", 0, 0, 0.2518], ["Mn", "1c", 0.5, 0.5, 0], ["Rh", "1d", 0.5, 0.5, 0.5]], "relaxed_in": "r²SCAN", "starting_structure": "a calculated one from the Alexandria database"}, "values": {"mean_charges_e": {"Ta": 0.65, "Mn": -0.17, "Rh": -1.12}, "mean_basin_volumes_Å3": {"Ta": 15.7, "Mn": 14.1, "Rh": 17.6}}, "ground_state": {"method": "r²SCAN", "program": "our DFT code", "energy_above_hull_meV_per_atom": 129, "magnetic_order": "ferromagnetic"}, "run_times": {"this_property": ["Our DFT code, r²SCAN single point with Bader charges (4 atoms, 3,072 k-points, spin-polarised): 70 s on 4 vCPUs (AMD EPYC)."]}}